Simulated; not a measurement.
{"formula": "K6O2IBr", "space_group": "P4/mmm", "property": "band gap", "method": {"name": "HSE06, without phonons or spin–orbit coupling, but for the values that name the coupling", "program": "dft", "known_error": "In our tests on 150 semiconductors to which it gave 1 to 4 eV, HSE06 missed the measured gap by 0.3 eV on average, and was up to about 1 eV too narrow in ionic ones."}, "notes": ["The change that spin–orbit coupling makes to the gap is from HSE06 made self-consistent with it."], "structure": {"cell": {"a": 7.354, "c": 5.196}, "sites": [["K", "2e", 0, 0.5, 0.5], ["K", "4j", 0.2552, 0.2552, 0], ["O", "2f", 0, 0.5, 0], ["I", "1b", 0, 0, 0.5], ["Br", "1d", 0.5, 0.5, 0.5]], "relaxed_in": "r²SCAN+rVV10", "starting_structure": "a calculated one, made by putting other elements into a structure from the Materials Project or the Crystallography Open Database and relaxing it with the learned potential PET-OMat"}, "values": {"band_gap_eV": 2.28, "gap_type": "direct", "valence_top_at": "Γ", "conduction_bottom_at": "Γ", "least_direct_gap_eV": 2.28, "band_gap_with_spin_orbit_eV": 2.27, "least_direct_gap_with_spin_orbit_eV": 2.27}, "ground_state": {"method": "r²SCAN+rVV10", "program": "dft", "energy_above_hull_meV_per_atom": 2, "band_gap_eV": 1.44, "band_gap_with_spin_orbit_eV": 1.43, "magnetic_order": "none"}, "run_times": {"this_property": ["HSE06 single point with band energies (10 atoms, 54 k-points, bands at 3 k-points): 21 s on 16 vCPUs (Intel Xeon).", "HSE06 single point (10 atoms, 16 k-points): 9 s on 16 vCPUs (Intel Xeon).", "HSE06+SOC single point (10 atoms, 16 k-points): 22 s on 16 vCPUs (AMD EPYC).", "Together these used 14 vCPU-minutes."]}}